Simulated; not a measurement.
{"series": "Hf0.5Zr0.5O2 with 4 Gd on cation sites and 2 anion vacancies, in a cell of 32 formula units, as a (111) film", "what_changes": "the strain", "about": "These values are gathered from the members' own records, and the series may have further members that aren't given here. A pair of members is compared in the methods that have both. The methods disagree on it if two put it in opposite orders, each by more than any stated margin, and it's otherwise too close to tell if one is within that margin. Signs are counted likewise. A percentage is null where the mean size is within the margin. Agreement between methods doesn't show that they're right.", "quantities": [{"quantity": "the monoclinic (P2₁/c) phase's energy over that of the polar phase in the film's named orientation, in meV per formula unit"}, {"quantity": "the tetragonal (P4₂/nmc) phase's energy over that of the polar phase in the film's named orientation, in meV per formula unit"}, {"quantity": "the best-oriented polar phase's energy over that of the polar phase in the film's named orientation, in meV per formula unit"}, {"quantity": "the polar phase's gap, in eV", "methods_and_checks": ["DFT, from structures that the learned potential PET-MAD proposed. Each semilocal functional has its own relaxations, and any other method is a single point on those of r²SCAN+rVV10. A film is a bulk cell, strained from its own composition's stress-free polar phase. The gap counts a defect's level. The nearest checks against measurements follow. The HSE06 gap, against a film of Hf0.5Zr0.5O2: 6% too high on 1 value (mark 10%). This met our marks."], "agreement": {"margin": 0.03, "all methods": {"on_each_pair's_order": {"agree": 1, "disagree": 0, "too_close_to_tell": 2}}, "r²SCAN against r²SCAN+rVV10": {"on_each_pair's_order": {"agree": 1, "disagree": 0, "too_close_to_tell": 2}, "mean_difference": 0.0533, "mean_absolute_difference_as_percent_of_the_mean_size": 1.3}, "PBEsol against r²SCAN+rVV10": {"on_each_pair's_order": {"agree": 1, "disagree": 0, "too_close_to_tell": 2}, "mean_difference": -0.42, "mean_absolute_difference_as_percent_of_the_mean_size": 10.1}, "HSE06 against r²SCAN+rVV10": {"on_each_pair's_order": {"agree": 1, "disagree": 0, "too_close_to_tell": 2}, "mean_difference": 1.13, "mean_absolute_difference_as_percent_of_the_mean_size": 27.4}, "LDA against r²SCAN+rVV10": {"on_each_pair's_order": {"agree": 0, "disagree": 0, "too_close_to_tell": 1}, "mean_difference": -0.44, "mean_absolute_difference_as_percent_of_the_mean_size": 10.6}}}, {"quantity": "the barrier to uniform reversal across the cation planes, in meV per formula unit"}, {"quantity": "the barrier on the lowest free path found, in meV per formula unit"}, {"quantity": "the polarisation that reverses across the cation planes, in μC/cm²", "methods_and_checks": ["DFT, from structures that the learned potential PET-MAD proposed. Each semilocal functional has its own relaxations, and any other method is a single point on those of r²SCAN+rVV10. A film is a bulk cell, strained from its own composition's stress-free polar phase. The nearest checks against measurements follow, for r²SCAN+rVV10. The polarisation by the tetragonal route, against spontaneous ones inferred from Y-doped HfO2 films: 12% off on 3 values (mark 20%). This met our marks. That polarisation, against √3 times the remanent one of (111) HfO2 films with Ce, Y or Zr: 2.1 times as large on 5 values (mark 20%); the changes are 46% off; 2 of 2 go the right way. This missed our marks. A remanent value counts only the part of a film that is polar and switches."]}]}